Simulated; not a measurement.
{"formula": "Hf2ZrNi2", "space_group": "P4/mbm", "property": "optical response and colour of a metal", "method": {"name": "r²SCAN", "program": "dft", "known_error": "In our tests on 21 metals, its reflectance near 633 nm missed the measured one by 4 percentage points in the median, but by 19 to 28 in copper, TiN and AuAl₂, and in an earlier test by 38 in VN."}, "notes": ["The spectrum is that of independent particles, without local fields or spin–orbit coupling. The free electrons' damping isn't calculated, but taken as 0.1 eV. The transitions between bands are smeared by 0.1 eV, and their lifetimes, which would smooth peaks and dips, are left out.", "A reflectance is a flat surface's at normal incidence, and the colour is that of its mirror reflection in daylight. They and ε are means over polarisations. The film is free-standing and has that mean ε, and the sunlight is AM1.5G. The sphere is far smaller than the wavelength, and a value for a range is a mean over photon energy.", "The lowest plasmon is taken as the first energy at which ε₁ rises through zero with an ε₂ under 2, or under 5 if that zero is sharp. The strongest peak of energy loss can lie far higher. Over 8 eV ε₁ often grazes zero, so the plasmon can be many eV wide, and another zero could have counted. Its energy hasn't been tested against measurement."], "values": {"unscreened_plasma_energy_of_free_electrons_eV": 2.93, "least_unscreened_plasma_energy_over_polarisations_eV": 2.39, "polarisation_of_plasmon_and_onset": "along c", "lowest_plasmon_eV": 15.43, "interband_onset_eV": null, "reflectance_percent": {"450 nm": 50, "550 nm": 60, "633 nm": 61, "650 nm": 61}, "permittivity_at_633_nm": {"ε1": -6.5, "ε2": 20}, "interband_ε2": {"0.5 eV": 82, "0.75 eV": 67, "1 eV": 59, "1.25 eV": 47, "1.5 eV": 31, "2 eV": 20, "3 eV": 11, "5 eV": 9.7}, "plasmonic_quality_−ε1/ε2_at_633_nm": 0.33, "colour_CIELAB": {"L*": 82, "a*": -3, "b*": 8, "C*": 8}, "sunlight_absorbed_by_an_opaque_piece_percent": 37, "daylight_through_a_10_nm_film_percent": 23, "width_of_hyperbolic_range_eV": 0.0, "absorption_of_a_small_sphere_in_water_um2_per_um3": {"400 to 700 nm": 18, "700 to 1350 nm": 3.9}, "mean_interband_ε2_from_800_to_2500_nm": 56}, "structure": {"cell": {"a": 7.3, "c": 3.255}, "sites": [["Hf", "4g", 0.1641, 0.6641, 0], ["Zr", "2b", 0, 0, 0.5], ["Ni", "4h", 0.3752, 0.8752, 0.5]], "relaxed_in": "r²SCAN", "starting_structure": "a calculated one from the Alexandria database"}, "ground_state": {"method": "r²SCAN", "program": "dft", "energy_above_hull_meV_per_atom": 66, "magnetic_order": "none"}, "notes_on_the_results": {"notes": ["The free electrons' plasma energy is 2.93 eV (2.4 across c and 3.8 along c). The plasmon is given for light polarised along c, where the crystal conducts best. That polarisation's ε₁ first rises through zero at 0.57 eV, but with an ε₂ of 100 that is too damped to count as a plasmon. The lowest zero that is sharp, or has little loss, is the plasmon at 15.43 eV.", "For light polarised along c, the ε₂ of the transitions between bands is already over 1 at 0.3 eV, the lowest energy that is looked at, so no onset is given. A clear window, in which it stays under 1 just above the plasmon, is looked for only where the plasmon lies under 5 eV.", "At 633 nm, by axis, ε is −0.85 + 20i across c and −18 + 21i along c. Depending on the polarisation, it reflects 54% across c and 73% along c, a contrast of 19 points.", "The absorption of a small sphere of it in water has no strong, clear peak between 0.5 and 5 eV, but rises to 55 μm² per μm³ by 5 eV. The sphere's plasmon needs ε₁ near −3.5 and a small ε₂.", "From 3.51 eV to 4.03 eV, ε₁ is negative for one polarisation and positive for another, and that is the widest of several such stretches. But to count as hyperbolic it has to be larger in size than ε₂ in both, and no such range is 0.05 eV wide. Within that stretch it comes nearest at 3.92 eV, where ε is −0.66 + 11i across c and 1.9 + 14i along c."]}, "run_times": {"this_property": ["r²SCAN single point with independent-particle optics (10 atoms, 350 k-points, 175-point k-mesh for the optics, 204 bands, k·p interpolation between the k-points): 3.1 min on 4 vCPUs (Intel Xeon)."]}}